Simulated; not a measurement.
{"formula": "Mn4Co11Ga5", "space_group": "R-3m", "property": "magnetic moments under pressure", "method": {"name": "r²SCAN, from cells of slightly less and more volume with the shape and atoms relaxed, at 0 K", "program": "dft", "known_error": "In our tests of r²SCAN on three strongly magnetic metals, the net moment's fall with pressure was within 12% of the measured one in two of them, but three times too small in YFe₂, and in 29 crystals whose d ln m/d ln V was 1 or more, another meta-GGA found no magnetic order in half, and typically differed by a factor of two in the rest."}, "notes": ["The remaining notes are on the crystal's structure and ground state.", "r²SCAN can give a metal moments that are too large, or that the real one lacks, and can choose the wrong order."], "caution": "The crystal's structure or ground state is in some doubt; see the notes after the results.", "values": {"log_moment_slope_with_log_volume": 0.88, "hydrostatic_bulk_modulus_GPa": 182}, "structure": {"cell": {"a": 4.027, "c": 49.417}, "sites": [["Mn", "6c", 0, 0, 0.2011], ["Mn", "6c", 0, 0, 0.3999], ["Co", "3a", 0, 0, 0], ["Co", "6c", 0, 0, 0.0488], ["Co", "6c", 0, 0, 0.1508], ["Co", "6c", 0, 0, 0.25], ["Co", "6c", 0, 0, 0.3488], ["Co", "6c", 0, 0, 0.4502], ["Ga", "3b", 0, 0, 0.5], ["Ga", "6c", 0, 0, 0.0996], ["Ga", "6c", 0, 0, 0.299]], "relaxed_in": "r²SCAN", "starting_structure": "a guess, made by putting other elements into another crystal's structure, and relaxing or resizing it with learned potentials"}, "ground_state": {"method": "r²SCAN", "program": "dft", "energy_above_hull_meV_per_atom": 0, "magnetic_order": "antiferromagnetic", "kind_of_order_is_decided_in_this_method": false}, "notes_on_the_results": {"notes": ["With 2% less and more volume (steps of 0.02 in ln V), and the shape and atoms relaxed, in the same magnetic order, the pressure changes by +3.84 and −3.44 GPa, which is a bulk modulus of 182 GPa. Each 1% of volume changes a by 0.33% and c by 0.34%.", "The integral of the spin density's size, which is 1.45 μB per atom, changes by −1.70% when squeezed and by +1.84% when stretched, so d ln m/d ln V is 0.88.", "The remaining notes are on the crystal's structure and ground state.", "The magnetic order is undecided, since the lowest states are too close to rank with confidence."]}, "run_times": {"this_property": ["r²SCAN relaxation in a fixed cell, 5 runs (40 atoms, 256 k-points, spin-polarised): from 63 s (2 steps) to 2.2 min (4 steps) on 16 vCPUs (AMD EPYC), summing to 9.4 min."]}}